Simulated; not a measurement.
{"formula": "CsSbTeO6", "space_group": "Imma", "property": "Bader charges", "method": {"name": "r²SCAN, with Bader's analysis of the density", "program": "our DFT code", "known_error": "In our tests on over 100 crystals, our DFT code's and VASP's mean charges of an element differed by 0.01 e in the median, and by about 0.3 e at most, in perchlorates, where our DFT code's match a calculation with all the electrons."}, "notes": ["A Bader charge is not an oxidation state: in a salt it's usually smaller, and in an alloy it also counts how the atoms share the space.", "Our own script averages the atoms' charges, and gives any maximum of the density on a bond between two like atoms of a non-metal or metalloid to those atoms.", "The values leave out spin–orbit coupling.", "The remaining notes are on the crystal's structure and ground state.", "The gap in r²SCAN is typically 20 to 30% too narrow, by our tests."], "caution": "The crystal's structure or ground state is in some doubt; see the notes after the results.", "values": {"mean_charges_e": {"Cs": 0.91, "Sb": 3.16, "Te": 3.53, "O": -1.27}, "mean_basin_volumes_Å3": {"Cs": 33.5, "Sb": 8.7, "Te": 8.3, "O": 13.9}}, "structure": {"cell": {"a": 7.211, "b": 7.256, "c": 10.246}, "sites": [["Cs", "4e", 0, 0.25, 0.6241], ["Sb", "4c", 0.25, 0.25, 0.25], ["Te", "4a", 0, 0, 0], ["O", "4e", 0, 0.25, 0.3225], ["O", "4e", 0, 0.25, 0.9316], ["O", "16j", 0.192, 0.0509, 0.1229]], "relaxed_in": "r²SCAN", "starting_structure": "a calculated one from the Materials Project"}, "ground_state": {"method": "r²SCAN", "program": "our DFT code", "energy_above_hull_meV_per_atom": 0, "magnetic_order": "none"}, "notes_on_the_results": {"notes": ["The remaining notes are on the crystal's structure and ground state.", "Learned potentials relaxed some other structures of this formula and put them higher, and DFT didn't calculate them, so one may still be lower."]}, "run_times": {"this_property": ["Our DFT code, r²SCAN single point with Bader charges (18 atoms, 5×5×5 k-mesh): 51 s on 4 vCPUs (Intel Xeon)."]}}